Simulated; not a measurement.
{"material": "amorphous Hf₆₇Mg₃₃ oxynitride with 13% N", "nominal_atomic_percent": {"Hf": 26.09, "Mg": 12.85, "N": 7.94, "O": 53.12}, "how_its_cells_were_made": "The learned potential PET-MAD-S 1.6 cooled 6 melts of about 101 atoms (starting temperature 4400 to 4500 K) at 97 to 99 K/ps, with its pressure corrected to DFT's, to 45% of their starting temperature, and then to 300 K in a few ps. VASP, in r²SCAN+rVV10 without spin, then relaxed each glass's atoms and volume at 0 K. Springs kept the hot anions from pairing. So fast a quench leaves more disorder than a real glass has, and the composition may really crystallise or unmix.", "cell": "Number 4 of 6. One cell's values scatter about the glass's.", "atoms_in_the_cell": {"Hf": 27, "Mg": 13, "N": 8, "O": 55}, "structure": {"method": "A learned potential's quench, last relaxed in r²SCAN+rVV10 by our DFT code.", "cubic_cell_side_angstrom": 10.804, "positions_angstrom": {"Hf": [[10.31, 2.07, 3.65], [5.15, 3.43, 0.4], [2.15, 0.45, 4.93], [9.92, 7.33, 0.67], [5.1, 1.37, 3.65], [2.22, 3.14, 2.04], [6.43, 6.87, 6.21], [9.23, 9.96, 8.73], [10.09, 2.32, 7.47], [1.25, 8.98, 2.85], [4.65, 1.43, 6.99], [7.56, 2.35, 5.51], [8.52, 1.48, 0.07], [2.4, 3.01, 9.37], [7.41, 3.78, 8.6], [9.03, 7.19, 3.78], [3.52, 9.07, 7.71], [3.56, 0.3, 0.07], [9.36, 5.28, 6.27], [1.23, 5.7, 3.48], [5.22, 6.65, 10.27], [5.07, 8.95, 4.14], [0.45, 0.48, 1.08], [6.72, 9.35, 1.4], [4.33, 6.34, 2.55], [6.17, 9.43, 9.15], [1.85, 3.46, 5.79]], "Mg": [[0.96, 6.43, 8.46], [0.3, 8.11, 6.24], [8.71, 10.2, 3.23], [4.71, 4.34, 7.68], [3.33, 6.75, 5.88], [2.06, 8.54, 10.79], [2.05, 5.61, 0.12], [7.04, 10.21, 6.48], [1.35, 0.09, 8.25], [9.78, 4.35, 1.0], [7.64, 4.57, 3.42], [10.03, 10.61, 5.67], [8.63, 6.94, 8.86]], "N": [[5.26, 10.45, 7.74], [0.5, 1.6, 5.63], [8.55, 3.51, 6.89], [6.09, 2.83, 7.39], [10.0, 2.23, 1.49], [4.81, 7.85, 8.76], [7.83, 6.01, 4.99], [2.65, 10.0, 9.5]], "O": [[8.72, 0.93, 4.47], [1.94, 1.74, 0.35], [8.06, 0.1, 1.44], [8.73, 0.67, 7.05], [4.35, 2.13, 1.86], [10.63, 10.68, 2.96], [4.21, 2.0, 9.76], [0.3, 9.18, 0.98], [5.11, 6.77, 4.31], [0.86, 7.05, 10.4], [9.03, 3.48, 4.35], [2.56, 7.36, 3.22], [7.02, 2.87, 10.73], [1.27, 9.45, 4.84], [3.17, 3.98, 0.33], [10.08, 6.74, 7.49], [5.26, 8.2, 2.23], [0.28, 4.08, 6.83], [7.51, 5.77, 7.76], [2.03, 7.62, 7.27], [6.73, 7.88, 10.68], [8.38, 8.38, 2.21], [3.8, 10.55, 3.91], [0.09, 7.31, 2.62], [0.96, 3.65, 3.83], [7.63, 0.08, 9.59], [0.9, 4.79, 1.54], [10.77, 9.79, 7.41], [10.6, 6.27, 4.87], [4.03, 8.57, 5.81], [8.94, 5.64, 2.33], [2.24, 5.31, 5.28], [2.78, 0.2, 6.85], [9.46, 8.88, 4.82], [3.53, 6.91, 0.54], [10.21, 0.33, 10.12], [0.95, 1.94, 8.57], [6.01, 0.87, 5.49], [2.49, 10.03, 1.51], [6.41, 2.98, 3.91], [6.68, 8.72, 5.28], [9.23, 5.74, 10.41], [6.21, 10.47, 3.12], [3.15, 4.73, 2.89], [3.2, 3.1, 7.43], [7.69, 8.77, 7.86], [5.46, 4.74, 9.5], [5.58, 5.18, 1.4], [1.92, 4.88, 9.1], [3.59, 2.1, 5.04], [9.29, 8.43, 9.95], [9.09, 2.72, 9.25], [1.67, 1.43, 3.0], [5.37, 10.25, 0.14], [4.85, 5.85, 6.66]]}}, "density": {"method": "The volume that VASP's r²SCAN+rVV10 gave after the learned potential's quench.", "known_error": "It was 4% from the measured density (root mean square) in 45 oxide glasses and dense films.", "g_per_cm3": 8.07}, "thermal_conductivity": {"method": "Calculated by the harmonic theory of Allen and Feldman, in r²SCAN+rVV10 without spin, by our plane-wave PAW DFT code. That relaxed the cell's atoms again at its volume, to 0.003 eV/Å, and found its force constants by perturbation theory, at 500 eV and Γ. They were interpolated to 4×4×4 wavevectors, with the long-ranged forces of the Born charges. A mode's diffusivity sums its couplings to the others by the heat flux, and we gave that sum's delta function a Gaussian's standard deviation of 1.1 meV, which is four spacings of the lower half of the modes. The modes have Bose–Einstein statistics, and the structure is frozen at every temperature. Anharmonicity, the long free paths of sound waves, any electrons' heat and a film's interfaces are left out.", "known_error": "It usually reads low, and it failed its check on films. For about 55 bulk oxide glasses at room temperature, it gave a median 0.8 of the measured value, and 0.65 to 1.1 for eight in ten. About a quarter of those were measured as diffusivities, which we multiplied by our own heat capacities. For 19 oxide and nitride films the median was 0.8 too, but that range was 0.5 to 1.6, and it predicted the changes between one laboratory's films no better than assuming none. In–Zn and In–Ga–Zn oxides read 0.45 to 0.75, and no oxide of Hf or Zr could be checked. Other temperatures are nearly unchecked, and the cold values can be much lower still, as Si₃N₄'s was at 100 K.", "at_300_k_w_per_m_k": 0.79, "along_x_y_and_z_at_300_k_w_per_m_k": [0.751, 0.826, 0.794], "by_temperature_w_per_m_k": {"100 K": 0.377, "150 K": 0.531, "200 K": 0.647, "250 K": 0.731, "300 K": 0.79, "400 K": 0.864, "500 K": 0.904, "600 K": 0.928}}, "dielectric_response": {"method": "Perturbation theory in r²SCAN+rVV10 by our DFT code, on a shifted 2×2×2 mesh, with the ions' part from the harmonic modes at Γ. One soft mode can dominate that part in a cell.", "known_error": "These weren't themselves checked against measurements. In 356 oxide cells both constants were a median 2% above those of a method in VASP, whose static constant erred by about 25% against measured oxides. That one was 1.6 to 1.8 times too high for five of nine films with much La or Zr, and only 0.4 to 0.6 of the four highest measured constants, those of Nb₂O₅, SrTa₂O₆, LaLuO₃ and a bismuth borate.", "electronic_dielectric_constant": 4.34, "static_dielectric_constant": 18.6, "mean_born_charges_e": {"Hf": 4.82, "Mg": 2.11, "N": -2.99, "O": -2.43}}, "run_times": ["r²SCAN+rVV10 relaxation, perturbation theory with a field and Allen–Feldman sums in our DFT code (103 atoms): 800 s on 16 vCPUs (AMD EPYC)."]}